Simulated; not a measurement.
{"formula": "BaPdZn", "space_group": "P6_3/mmc", "property": "electric field gradients and quadrupole couplings", "method": {"name": "r²SCAN", "program": "our DFT code", "known_error": "In our tests on 74 crystals, 83 quadrupole couplings of various elements lay typically 10% from the measured ones, and within 25% four times in five, though small ones can be far off."}, "notes": ["The gradients are for atoms at rest. Vzz is the tensor's principal value of largest size. A coupling is the size of eQVzz/h, for the isotope's tabulated quadrupole moment Q (Stone, IAEA, INDC(NDS)-0833, 2021).", "The gradient at Pd is what is left of large parts that cancel. In our repeats of gradients over 0.3 × 10²¹ V/m² that passed our other checks, our DFT code's and VASP's sizes differed by over a quarter at 3 of 36 sites of Pd and 12 of 55 of Pt."], "caution": "Some of these results are doubtful; see the notes after them.", "structure": {"cell": {"a": 4.467, "c": 9.248}, "sites": [["Ba", "2a", 0, 0, 0], ["Pd", "2c", "1/3", "2/3", 0.25], ["Zn", "2d", "1/3", "2/3", 0.75]], "relaxed_in": "r²SCAN", "starting_structure": "a calculated one from the Open Quantum Materials Database"}, "values": {"sites": {"Ba": {"Vzz_1e21_V_per_m2": -7.18, "asymmetry": 0.0, "isotope": "137Ba", "quadrupole_coupling_size_MHz": 41.0, "highest_NQR_line_MHz": 20.5}, "Pd": {"Vzz_1e21_V_per_m2": 6.29, "asymmetry": 0.0, "isotope": "105Pd", "quadrupole_coupling_size_MHz": 100, "highest_NQR_line_MHz": 30.1}, "Zn": {"Vzz_1e21_V_per_m2": 7.74, "asymmetry": 0.0, "Vzz_axis": "along c", "isotope": "67Zn", "quadrupole_coupling_size_MHz": 22.8, "highest_NQR_line_MHz": 6.85}}}, "ground_state": {"method": "r²SCAN", "program": "our DFT code", "energy_above_hull_meV_per_atom": 0, "magnetic_order": "none"}, "notes_on_the_results": {"notes": ["At Ba and Pd, a coarser mesh of k-points may change the gradient by up to a quarter, or by 0.04 × 10²¹ V/m² where it is small."]}, "run_times": {"this_property": ["Our DFT code, r²SCAN single point with electric field gradients, 2 runs (6 atoms): 13 s (1,372 k-points) and 25 s (2,916 k-points) on 4 vCPUs (AMD EPYC)."]}}